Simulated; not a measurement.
{"formula": "AgMg2InS4", "space_group": "I-42m", "property": "Pockels effect", "method": {"name": "r²SCAN perturbation theory for χ⁽²⁾, the Raman tensors, the Born charges and the vibrations at Γ, in a clamped cell at 0 K and at low optical frequency", "program": "The DFT code, with our own scripts for combining those by Veithen, Gonze and Ghosez's formula", "known_error": "In our tests on ten bulk crystals with gaps over 1.5 eV in r²SCAN, a main entry was typically 16% from the measured one and 0.6 to 1.3 times it, but three or four times off against films of AlN and GaN, and other entries were rougher."}, "notes": ["r is in Voigt's notation, with x, y and z along a, b and c. Symmetry gives the entries that aren't listed, and all change sign in the inverted crystal.", "Each largest value is over all polarisations of the light and directions of the field. The field's sense, which isn't given, is the one that makes r positive, and its parts' signs follow that.", "A field E changes the refractive index n by −n³rE/2.", "A direction in square brackets is a lattice vector's.", "The remaining notes are on the crystal's structure and ground state.", "r²SCAN puts Cu's and Ag's filled d levels too high, so such a compound's gap is typically 0.6 to 1.1 eV too narrow, and can close."], "structure": {"cell": {"a": 5.797, "c": 11.238}, "sites": [["Ag", "2a", 0, 0, 0], ["Mg", "4d", 0, 0.5, 0.25], ["In", "2b", 0, 0, 0.5], ["S", "8i", 0.2429, 0.2429, 0.3698]], "relaxed_in": "r²SCAN", "starting_structure": "a calculated one from the Alexandria database"}, "values": {"largest_r_pm_per_V": 1.81, "largest_n3r_pm_per_V": 19.5, "largest_n3r_over_the_permittivity_along_the_field_pm_per_V": 2.55, "of_the_largest_r": {"light_polarised": "along [110]", "field": "along c", "electrons_part_pm_per_V": 0.76, "ions_part_pm_per_V": 1.06, "clamped_permittivity_along_the_field": 7.64, "vibrations_that_give_most": [{"frequency_cm-1": 182, "part_pm_per_V": 1.46, "kinetic_energy": "54% on S, 26% on In and 11% on Ag"}, {"frequency_cm-1": 331, "part_pm_per_V": -0.67, "kinetic_energy": "62% on S and 33% on Mg"}, {"frequency_cm-1": 301, "part_pm_per_V": 0.5, "kinetic_energy": "44% on S, 44% on Mg and 11% on In"}]}, "of_the_largest_n3r_over_the_permittivity": {"light_polarised": "at θ = 76° from z and φ = 45° from x", "field": "at θ = 21° from z and φ = 45° from x", "refractive_index": 2.204, "r_pm_per_V": 1.81, "electrons_part_pm_per_V": 0.8, "ions_part_pm_per_V": 1.02, "clamped_permittivity_along_the_field": 7.61, "vibrations_that_give_most": [{"frequency_cm-1": 182, "part_pm_per_V": 1.28, "kinetic_energy": "54% on S, 26% on In and 11% on Ag"}, {"frequency_cm-1": 331, "part_pm_per_V": -0.59, "kinetic_energy": "62% on S and 33% on Mg"}]}, "r_pm_per_V": {"r63": 1.81, "r41": 1.3}, "electrons_parts_pm_per_V": {"r63": 0.76, "r41": 0.78}, "ions_parts_pm_per_V": {"r63": 1.06, "r41": 0.53}, "refractive_indices_for_light_polarised": {"across c": 2.206, "along c": 2.176}}, "ground_state": {"method": "r²SCAN", "program": "dft", "energy_above_hull_meV_per_atom": 15, "magnetic_order": "none"}, "notes_on_the_results": {"notes": ["The electrons' response keeps r²SCAN's own gap, which is about 2.2 eV on its k-mesh, though a mesh can miss the band edges. The cell is clamped, as above its acoustic resonances, so the part that a piezoelectric strain adds is left out.", "The product n³r is largest for about the same light and field as r."]}, "run_times": {"this_property": ["r²SCAN DFPT Raman tensors and χ⁽²⁾ with their ground state (8 atoms, 4×4×4 k-mesh, 6×6×6 k-mesh for the density and further k-points of its own for the field's response): 49 s on 16 vCPUs (AMD EPYC).", "r²SCAN DFPT Γ-point phonons, permittivity and Born charges with their ground state (8 atoms, 75 k-points, 75-point k-mesh for the density and further k-points of its own for the field's response): 19 s on 16 vCPUs (AMD EPYC).", "Together these used 18 vCPU-minutes."]}}